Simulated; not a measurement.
{"formula": "Zn2SnO4", "space_group": "Cmmm", "property": "point defect", "of": {"defect": "O vacancy", "site": ["O", "4j", 0, 0.2759, 0.5]}, "method": {"name": "DD-RSH-CAM supercell at one k-point, with the atoms held where r²SCAN left them after a search in PBEsol, and corrected for its size", "program": "VASP 6.6.1, with our DFT code for the band gap and the permittivities, and pydefect 0.10.1 for the correction", "known_error": "Seven anion vacancies' levels were 0.2 eV from measured ones on average."}, "notes": ["VASP then ran DD-RSH-CAM on three of the defect's structures and on the perfect cell, with the atoms held. Those are the states that were stable in r²SCAN or might become so, and the hybrid hasn't tested any other charge. The valence-band top is the perfect cell's highest level, moved by r²SCAN's step from its k-point to the true top, and the gap of 3.7 eV is DD-RSH-CAM's by our DFT code. These values leave out spin–orbit coupling, which hardly changes the ground state's gap. DD-RSH-CAM's share of exact exchange falls from 100% at short range to 23% at long range, which is the inverse of the crystal's electronic permittivity, and is half way between at 0.3 Å.", "In our tests on nine oxides of Zn, Cd or main-group metals, DD-RSH-CAM's gap was always wider than the measured one, by 0.7 eV on average. So this gap may be too wide, and levels may lie nearer one edge or both than is given.", "The remaining notes are on the crystal's structure and ground state.", "The gap of an oxide of Zn, Cd, In or tetravalent Sn in r²SCAN is often half the real one."], "caution": "Some of these results are doubtful; see the notes after them.", "values": {"host_band_gap_eV": 3.71, "stable_charges": [2, 0], "further_charges_may_be_stable": true, "transition_levels": [{"charges": "+2/0", "above_valence_band_eV": 2.84, "below_conduction_band_eV": 0.87}]}, "structure": {"cell": {"a": 5.701, "b": 8.912, "c": 3.222}, "sites": [["Zn", "4i", 0, 0.163, 0], ["Sn", "2c", 0.5, 0, 0.5], ["O", "4g", 0.2533, 0, 0], ["O", "4j", 0, 0.2759, 0.5]], "relaxed_in": "r²SCAN", "starting_structure": "a guess, made by putting other elements into another crystal's structure, and relaxing or resizing it with learned potentials"}, "ground_state": {"method": "r²SCAN", "program": "our DFT code", "energy_above_hull_meV_per_atom": 51, "magnetic_order": "none"}, "notes_on_the_results": {"notes": ["Charges from +2 to 0 were calculated, in a supercell of 63 atoms whose images lie 9.5 Å apart. There, at one mean-value k-point, away from Γ, VASP relaxed eight defect structures with PBEsol, and then, with r²SCAN, the best at each charge that the defect held. A relaxation stops, often at its first step in the second functional, once it is predicted to gain under 4 meV more in the first or 8 meV in the second, and that gain is counted. One that runs out of steps may have up to 50 meV left. The size correction (after Kumagai and Oba) uses a static permittivity of 9 to 41 by axis. Of two sites it is on the one that is lowest at a charge of +2, by 0.35 eV in PBEsol. Its other charges were started only there, and on another site its levels may differ.", "As the Fermi level rises through the gap, the defect's charge goes from +2 to 0. (+2/0) lies 2.84 eV above the valence-band top and 0.87 eV below the conduction-band bottom. It takes more than one electron at once (negative U), and there the charge +1 lies 0.12 eV higher. No negative state was found to be stable in the gap.", "Counting from the valence-band top, the study from r²SCAN's energies, in HSE06's gap of 2.5 eV, has (+2/0) at 1.86 eV. That puts (+2/0) 0.62 eV below HSE06's conduction-band bottom.", "At a charge of +2, its 2 nearest Zn (at first 1.90 Å away) move about 0.25 Å outwards, and its nearest Sn (at first 2.00 Å away) moves about 0.25 Å outwards. At a charge of 0, its 2 nearest Zn (at first 1.90 Å away) move about 0.15 Å inwards, and its nearest Sn (at first 2.00 Å away) moves about 0.2 Å inwards.", "At a charge of +1, DD-RSH-CAM leaves a force of 0.9 eV/Å, net of any in the perfect cell, on an atom of a localised state that misses being stable by 0.12 eV, so that state might gain up to some tenths of an eV by relaxing.", "No run was made at a negative charge, since the search stops where PBEsol shows no level of the defect's own for more electrons, so such a state isn't ruled out. Not every starting structure settled in the search for a distortion that traps an electron at a charge of +2, so a lower state at a charge of +1 may have been missed.", "The remaining notes are on the crystal's structure and ground state.", "Another structure of this formula, one from the Materials Project in space group Imma, lies 32 meV per atom below the crystal."]}, "run_times": {"this_property": ["Our DFT code, r²SCAN DFPT permittivity and Born charges with their ground state (7 atoms, 288 k-points, further k-points of its own for the field's response): 30 s on 16 vCPUs (AMD EPYC).", "Our DFT code, RPA@r²SCAN dielectric matrix at one q-point with its ground state (7 atoms, 9 k-points, 735 empty bands, 150 eV screening cutoff): 10 s on 4 vCPUs (AMD EPYC).", "Our DFT code, DD-RSH-CAM single point (7 atoms, 225 k-points): 27 s on 16 vCPUs (AMD EPYC).", "Our DFT code, DD-RSH-CAM's screened stand-in single point with band energies (7 atoms, 225 k-points, bands at 3 k-points): 54 s on 16 vCPUs (AMD EPYC).", "Our DFT code, r²SCAN single point (7 atoms, 120 k-points): 4 s on 4 vCPUs (AMD EPYC).", "Our DFT code, HSE06 single point with band energies (7 atoms, 225 k-points, bands at 3 k-points): 39 s on 16 vCPUs (AMD EPYC).", "Our DFT code, r²SCAN single point with band energies (7 atoms, 250 k-points, bands at 4 k-points): 6 s on 4 vCPUs (AMD EPYC).", "Our DFT code, r²SCAN DFPT Γ-point phonons, permittivity and Born charges with their ground state (7 atoms, 288 k-points, further k-points of its own for the field's response): 37 s on 16 vCPUs (AMD EPYC).", "pydefect, finite-size charge corrections, 10 runs: 2 to 4 s each on 4 vCPUs, summing to 26 s.", "Its runs, timed or not, include those on the perfect crystal, and the semilocal search for the defect's structures."]}}